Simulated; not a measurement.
{"formula": "MnPt12Cu3", "space_group": "P4/mmm", "property": "orbital make-up of the electronic states", "method": {"name": "r²SCAN, with Löwdin's projections of the states", "program": "our DFT code", "known_error": "In our tests on 61 crystals, our DFT code and VASP agreed within 0.05 eV on a centre and 1 point on a share nine times in ten, but another choice of orbitals often changes a share by 10 to 60% of itself, and typically moves a centre by 0.1 eV, or by 0.3 for an early metal's d and 0.7 for a metal's p."}, "notes": ["Our DFT code projects the states on free atoms' orbitals, made orthogonal by Löwdin's method, and our own script averages over energy, so counts and shares are approximate.", "A shell's centre is the mean energy of the middle 80% of its filled states, over all its element's atoms, and its marks are the means around their 10% and 90% points. Its count includes its share of the bonds, so a formally empty shell has one too.", "Energies are from the Fermi level, and states are counted down to −12 eV. A shell may have gaps between its marks, so its centre is a mean and needn't be a level. Weight in a distant band can pull a mark far out, and the centre too.", "Densities of states are of both spins, and are converged to about 5%, except beside narrow peaks and in dips. Those at the Fermi level are averaged over about 0.1 eV, so beside a steep edge they take in its tail.", "The rest of the states lies in shells that aren't named, such as most elements' outer s, or in no orbital, as between the atoms. Most metals' empty p shells aren't projected on, so their neighbours' counts and shares take in part of that weight.", "These states are calculated without spin–orbit coupling, which would split Pt 5d.", "The remaining notes are on the crystal's structure and ground state.", "r²SCAN can give a metal moments that are too large, or that the real one lacks, and can choose the wrong order."], "caution": "The crystal's structure or ground state is in some doubt; see the notes after the results.", "structure": {"cell": {"a": 3.874, "c": 15.517}, "sites": [["Mn", "1a", 0, 0, 0], ["Pt", "1c", 0.5, 0.5, 0], ["Pt", "1d", 0.5, 0.5, 0.5], ["Pt", "2h", 0.5, 0.5, 0.2514], ["Pt", "4i", 0, 0.5, 0.127], ["Pt", "4i", 0, 0.5, 0.3759], ["Cu", "1b", 0, 0, 0.5], ["Cu", "2g", 0, 0, 0.2524]], "relaxed_in": "r²SCAN", "starting_structure": "a calculated one from the Alexandria database"}, "values": {"filled_shells": {"Mn 3d": {"electrons_per_atom": 5.5, "centre_eV": -2.96, "lower_mark_eV": -5.4, "upper_mark_eV": -1.0}, "Pt 5d": {"electrons_per_atom": 9.0, "centre_eV": -3.46, "lower_mark_eV": -6.0, "upper_mark_eV": -0.9}, "Cu 3d": {"electrons_per_atom": 9.7, "centre_eV": -2.34, "lower_mark_eV": -4.2, "upper_mark_eV": -0.9}}, "states_at_the_fermi_level_per_eV_per_atom": 0.78, "mean_states_per_eV_per_atom_in_ranges_from_the_fermi_level": {"−1.5 to 0 eV": 1.29, "−0.3 to 0 eV": 0.7, "0 to 0.3 eV": 0.84, "0 to 1.5 eV": 0.45}, "shares_at_the_fermi_level_percent": {"Pt 5d": 76, "Cu 3d": 6, "Mn 3d": 2, "the rest": 15}, "states_at_the_fermi_level_per_eV_per_atom_of_its_element": {"Mn 3d": 0.24, "Pt 5d": 0.8, "Cu 3d": 0.27}}, "ground_state": {"method": "r²SCAN", "program": "our DFT code", "energy_above_hull_meV_per_atom": 4, "magnetic_order": "ferromagnetic", "kind_of_order_is_decided_in_this_method": false}, "notes_on_the_results": {"notes": ["Within 1.5 eV of the Fermi level the density of states, per eV and atom and averaged over about 0.1 eV, is highest (2.30) at −0.85 eV. Within 1.5 eV of the Fermi level it is lowest (0.13) at +1.45 eV.", "The remaining notes are on the crystal's structure and ground state.", "The magnetic order is undecided, since the lowest states are too close to rank with confidence.", "A non-collinear magnetic order, of which none was calculated, is likely to be lower."]}, "run_times": {"this_property": ["Our DFT code, r²SCAN single point with density of states (16 atoms, 243 k-points, 1,445-point k-mesh for the density of states, spin-polarised): 68 s on 16 vCPUs (Intel Xeon)."]}}